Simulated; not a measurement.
{"formula": "Th6BCl15", "space_group": "Im-3m", "property": "band gap", "method": {"name": "HSE06, without phonons or spin–orbit coupling", "program": "dft", "known_error": "In our tests HSE06 and r²SCAN disagreed on which magnets are half-metals, as on Co₂MnSi and Co₂FeSi, and we have no test of one spin's gap against measurement."}, "notes": ["HSE06 exaggerates a metal's splitting of the spins, and can make a half-metal of one that really has no such gap, or no moments.", "The calculation keeps the crystal's symmetry, so it could miss a gap that needs orbitals or charges to order, or atoms to pair.", "The remaining notes are on the crystal's structure and ground state.", "Without a U, r²SCAN+rVV10 can turn an insulating oxide or halide with moments into a metal.", "r²SCAN+rVV10 can give a metal moments that are too large, or that the real one lacks, and can choose the wrong order."], "caution": "The crystal's structure or ground state is in some doubt; see the notes after the results.", "structure": {"cell": {"a": 10.954}, "sites": [["Th", "12e", 0.2442, 0, 0], ["B", "2a", 0, 0, 0], ["Cl", "6b", 0, 0.5, 0.5], ["Cl", "24h", 0, 0.2535, 0.2535]], "relaxed_in": "r²SCAN+rVV10", "starting_structure": "a calculated one from the Alexandria database"}, "values": {"band_gap_eV": 0.0, "gap_of_one_spin_eV": 1.48, "sizes_of_the_largest_moments_within_atomic_spheres_μB": {"B": 0.1}}, "ground_state": {"method": "r²SCAN+rVV10", "program": "dft", "energy_above_hull_meV_per_atom": 21, "band_gap_eV": 0.0, "band_gap_with_spin_orbit_eV": 0.0, "magnetic_order": "ferromagnetic", "kind_of_order_is_decided_in_this_method": false}, "notes_on_the_results": {"notes": ["It is a half-metal in HSE06: the majority spin has a gap of 1.48 eV, with the Fermi level about 0.6 eV above the gap's lower edge.", "In r²SCAN+rVV10 it is a half-metal too.", "The remaining notes are on the crystal's structure and ground state.", "The magnetic order is undecided, since the lowest states are too close to rank with confidence.", "The ground state's Fermi level lies about 0.1 eV above a gap of about 0.4 eV, with 1 electron between them for every 22 atoms, and about 0.2 eV below a gap of about 0.3 eV, with 2 holes between them for every 22 atoms."]}, "run_times": {"this_property": ["HSE06 single point with band energies (22 atoms, 3×3×3 k-mesh, bands at 4 k-points, spin-polarised): 3.5 min on 16 vCPUs (Intel Xeon)."]}}